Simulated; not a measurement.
{"formula": "Al2O3", "space_group": "R-3c", "property": "an insulator's quasiparticle gap, as photoemission measures it", "method": {"name": "G₀W₀, starting from the crystal as relaxed in r²SCAN", "program": "dft", "settings": {"start": "HSE06"}, "as_run": ["G₀W₀ from HSE06, by the DFT code, on the structure that r²SCAN relaxed in the DFT code, with the screening's full dependence on frequency and without spin–orbit coupling or phonons."], "by_quantity": ["band gap, least direct gap: G₀W₀ from HSE06"], "in_general": "One step of many-body perturbation theory corrects a starting functional's band edges for screened exchange and correlation. Excitons, phonons and spin–orbit coupling, which usually lower absorption edges, are left out. Started from r²SCAN it averaged 0.1 eV above 24 simple solids' measured gaps, and started from HSE06 0.3, scattering by 0.2. From r²SCAN, shallow filled d levels left gaps too narrow, by 1.4 eV in CuCl and 0.5 in ZnO, probably partly because our basis is incomplete. The DFT code calculates the quasiparticle levels. Our own scripts extrapolate them in plane waves and k-points, interpolate the corrections onto the crystal's denser bands, and for heavy atoms may estimate spin–orbit coupling from its effect in r²SCAN."}, "notes": ["G₀W₀ from HSE06, by the DFT code, on the structure that r²SCAN relaxed in the DFT code, with the screening's full dependence on frequency and without spin–orbit coupling or phonons."], "values": {"band_gap_by_G₀W₀_from_HSE06_in_eV": 10.0, "least_direct_gap_by_G₀W₀_from_HSE06_in_eV": 10.0, "excess_of_the_least_direct_gap_over_the_band_gap_by_G₀W₀_from_HSE06_in_eV": 0}, "structure": {"cell": {"a": 4.759, "c": 12.995}, "sites": [["Al", "12c", 0, 0, 0.1481], ["O", "18e", 0.3064, 0, 0.25]], "relaxed_in": "r²SCAN", "starting_structure": "a measured one from the Crystallography Open Database"}, "notes_on_the_results": {"notes": ["Band gap by G₀W₀: 10.00 eV, direct, at Γ. Other k-points, in another valley or along a flat band, lie so near an edge in energy that whether the gap is direct is too close to tell. Taken at face value, the valence band is 0.05 eV lower at a point near k = (0.11, 0.11, 0) than at Γ. Here k is in the reciprocal axes of the conventional cell.", "In HSE06, G₀W₀'s two edge states lie 8.10 eV apart. With bare exact exchange in place of HSE06's exchange and correlation they would lie 17.2 eV apart, so screening takes back 7.2 eV. The quasiparticles' weights Z are 0.84 at the top and 0.87 at the bottom.", "Convergence: 64 k-points, with the screening and the empty bands cut off at 100 eV, give an unconverged 9.56 eV. Extrapolating the mesh, from 27 and 64 points, changes that by −0.02 eV. Extrapolating the basis, by runs with harder PAW files and cutoffs of up to 400 eV on a coarser mesh, from r²SCAN, and by a remainder that is fitted to higher cutoffs in small cells, changes it by +0.46 eV. The numerical error is about ±0.06 eV, mostly from the basis."], "on_the_method": {"caveats": ["The numerical error is about ±0.06 eV, mostly from the basis."], "uncertainty_of_the_calculation": {"band gap": "0.06 eV"}}}, "run_times": {"this_calculation": ["G₀W₀@HSE06 quasiparticle energies with their ground state, 2 runs (10 atoms, 217 bands, 100 eV screening cutoff): 65 s (3×3×3 k-mesh) and 2.7 min (4×4×4 k-mesh) on 4 vCPUs (Intel Xeon).", "G₀W₀@r²SCAN quasiparticle energies with their ground state, 3 runs (10 atoms, 2×2×2 k-mesh): from 16 s (217 bands, 100 eV screening cutoff) to 5.2 min (849 bands, 260 eV screening cutoff) on 4 vCPUs (Intel Xeon), summing to 6.9 min.", "G₀W₀@r²SCAN quasiparticle energies with their ground state (10 atoms, 2×2×2 k-mesh, 1,583 bands, 400 eV screening cutoff): 7.6 min on 16 vCPUs (Intel Xeon).", "r²SCAN single point with band energies (10 atoms, 100 k-points, bands at 14 k-points): 3 s on 4 vCPUs (Intel Xeon).", "Together these used 2.7 vCPU-hours."]}}